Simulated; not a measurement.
{"material": "amorphous SiO₂/largely crystalline HfO₂ with an oxide layer of 75% Pm and 25% Mg", "family": "dipole layers between amorphous silica and largely crystalline hafnia", "design": {"dopant": "Pm", "codopant": "Mg", "share": 25}, "added_cations_1e14_per_cm2": {"Mg": 1.81, "Pm": 5.44}, "method": "Learned potentials made this structure. NEP89 quenched the two films, and PET-MAD relaxed them, and then, with every mass set to 25 u, melted the middle of the stack at 5000 K, held it at 3200 K for 4.5 ps, cooled it to 1400 K in 9 ps and then to 100 K, and relaxed it. r²SCAN in our DFT code at 500 eV (PAW, Γ point, dipole correction) then relaxed it for up to 12 steps, towards 0.12 eV/Å. Atoms tagged 0 stayed where the potentials put them, and those tagged 2 moved as one body. The undoped stacks' and crystalline oxides' values were calculated beforehand in our DFT code, with the same PAW files. A threshold shift is the vacuum step of a blank, which is the same stack with a layer of HfO₂, less this stack's. The learned potential is poor for open 4f shells, so it melted La in place of Pm, and only the DFT relaxation tells the two apart. There Pm is trivalent, with its 4f electrons held in the core, so their levels are left out of the gap.", "check_against_measurements": "This method missed its check: for six elements, differences between mean shifts were 0.32 V off, where 0.25 was allowed and predicting no change gives 0.44. That supports a large change's direction, and not its size. The other quantities are unchecked. No measured shift was compared for Pm.", "limits": "There is no silicon channel, gate metal or fixed charge, and the layer was put at the interface by hand. The potentials have no explicit long-range electrostatics. PET-MAD's energies favour large dipoles more than r²SCAN's do, so it probably exaggerates differences between layers. The slab's free faces can set its gap. The melt's height is fixed by an assumed volume for each oxide, which the added thickness mostly repeats.", "note": "This is one small glass. Its step scatters from glass to glass by 0.6 to 1.2 V, depending on the layer, so only the mean of many is a prediction. A state's shares are as our DFT code divides it among the atoms, and another division would give other shares.", "caution": "Some of these results are doubtful; see the notes after them.", "zero_of_the_shifts": "The blank only adds HfO₂ to HfO₂, which should shift nothing, yet its vacuum step lies 0.26 ± 0.05 V from that of the stack with no layer, for an unknown cause. So the zero of these shifts is unsure by about that much, and those from the blank were mostly more negative than the measured ones.", "threshold_shift_of_all_cells_V": {"mean": -0.619, "standard_error": 0.078, "cells": 128, "mean_from_the_stack_with_no_layer": -0.355}, "r2SCAN": {"vacuum_step_hafnia_less_silica_eV": 0.19, "slab_gap_eV": 3.922, "highest_filled_state_shares": {"Si": 0.0, "O": 0.95, "Hf": 0.04, "Pm": 0.0, "Mg": 0.0}, "lowest_empty_state_shares": {"Si": 0.34, "O": 0.64, "Hf": 0.0, "Pm": 0.01, "Mg": 0.0}, "threshold_shift_V": -0.811, "largest_force_left_eV_per_angstrom": 0.095, "dopants": {"Mg": {"effective_coordination_number": 5.59, "oxygen_bond_angstrom": 2.106, "share_of_its_oxygens_on_Si": 0.17, "share_of_its_oxygens_on_Hf": 0.67}, "Pm": {"effective_coordination_number": 5.35, "oxygen_bond_angstrom": 2.386, "share_of_its_oxygens_on_Si": 0.38, "share_of_its_oxygens_on_Hf": 0.62}}, "Si_O_Si_bridges": 42, "oxygens_on_one_Si": 11, "O_O_bonds": 0}, "structure_from_the_learned_potentials": {"cell_angstrom": [10.5, 10.5, 29.0], "elements": "Si O O Si Si O O O O Si O O O Si O Si O Si O O O O Si O Si Si Si Si O O Si O O O Si Si Si Si O O O O Si O O O Si O O O O O O O O Si O O O O O O O O O Si O Si O Si O Si O O O Hf O O Hf O Hf Hf Hf O O Hf Hf O Hf O O O Hf O Hf O O O O O Hf Hf O O Hf O Hf O O O O O O Hf Hf O O Hf O O O O O Hf O Hf O O O Hf O Hf O O O Hf Hf O O Hf O O O O Pm Pm Pm Pm Mg O O O O Pm O O Mg O Pm O O O O", "tags": "0111101011101010110111000111001100110100100001010011111111011110001000012122112121212112222112111121222122111121111221221211222222122112121121211111111111111111111", "positions_angstrom": [[6.169, 8.598, 8.517], [9.87, 8.65, 10.221], [9.77, 3.166, 9.742], [9.536, 10.062, 11.011], [7.399, 3.664, 12.845], [3.147, 6.063, 6.758], [2.485, 4.802, 10.831], [7.966, 6.501, 6.015], [5.521, 8.193, 9.946], [7.57, 8.918, 13.306], [0.85, 1.382, 14.03], [3.481, 0.656, 8.178], [6.098, 4.645, 13.193], [1.668, 5.991, 7.448], [8.393, 7.984, 14.376], [1.436, 3.488, 6.149], [6.454, 7.972, 12.503], [5.316, 1.767, 11.724], [7.749, 8.847, 8.708], [2.07, 0.977, 19.911], [5.191, 1.209, 10.217], [1.93, 7.097, 11.684], [9.06, 3.06, 6.495], [9.16, 4.525, 7.139], [2.323, 1.757, 8.365], [9.771, 4.052, 11.092], [4.804, 4.997, 12.304], [1.544, 6.086, 10.474], [2.502, 4.258, 5.136], [5.231, 5.897, 5.358], [8.711, 7.784, 9.456], [8.308, 4.388, 11.697], [0.892, 1.212, 8.887], [1.892, 6.64, 8.928], [6.28, 7.285, 11.058], [0.773, 1.687, 12.477], [6.396, 6.218, 6.502], [2.447, 6.864, 13.254], [6.425, 4.864, 7.439], [9.197, 1.808, 7.528], [6.804, 10.028, 14.176], [5.918, 7.503, 7.358], [6.14, 3.351, 6.862], [2.119, 2.193, 6.813], [5.834, 2.175, 7.932], [2.998, 2.854, 9.333], [3.899, 4.96, 5.785], [3.226, 8.09, 13.933], [10.445, 3.09, 5.554], [4.702, 3.563, 6.113], [3.613, 5.59, 13.194], [2.163, 2.179, 11.744], [0.048, 5.446, 10.723], [10.414, 3.098, 12.272], [5.315, 5.967, 11.138], [2.904, 3.275, 10.863], [4.432, 3.422, 11.591], [9.025, 0.644, 9.9], [7.493, 2.953, 5.98], [5.838, 10.368, 16.49], [7.774, 6.957, 10.506], [8.456, 9.667, 12.135], [4.563, 0.932, 12.798], [9.209, 6.753, 8.346], [0.376, 6.528, 6.528], [5.028, 0.92, 8.596], [0.283, 0.344, 11.705], [9.854, 1.72, 9.01], [5.696, 10.062, 8.096], [9.309, 6.097, 6.898], [1.32, 4.409, 7.509], [3.366, 2.914, 16.468], [7.408, 10.139, 22.046], [1.188, 6.401, 17.766], [2.154, 2.403, 23.812], [5.658, 3.775, 22.337], [9.485, 5.566, 16.265], [0.408, 3.721, 18.212], [3.91, 6.358, 23.439], [2.669, 4.425, 16.258], [2.158, 3.773, 22.339], [5.64, 10.017, 18.499], [9.157, 9.025, 22.339], [5.622, 3.494, 20.136], [5.66, 5.213, 23.863], [7.445, 2.155, 19.755], [0.51, 7.312, 19.736], [7.406, 7.613, 21.855], [0.41, 6.36, 23.439], [0.405, 7.612, 21.855], [9.157, 7.654, 23.812], [5.665, 0.978, 19.955], [2.167, 9.955, 18.446], [5.659, 10.463, 23.862], [0.403, 0.74, 16.014], [1.805, 9.691, 16.317], [9.328, 6.268, 19.653], [9.101, 3.496, 20.171], [2.155, 7.653, 23.814], [0.308, 8.727, 18.311], [2.157, 9.024, 22.341], [7.409, 6.36, 23.439], [3.902, 7.612, 21.856], [1.313, 6.328, 14.285], [0.408, 1.11, 23.437], [0.408, 10.138, 22.049], [0.362, 2.238, 19.696], [5.508, 4.871, 16.405], [2.222, 8.748, 20.142], [4.546, 2.218, 15.633], [0.404, 2.361, 21.853], [3.873, 0.56, 18.244], [9.205, 0.998, 19.985], [2.166, 4.789, 18.536], [7.511, 7.304, 19.661], [9.158, 10.463, 23.863], [3.901, 2.361, 21.853], [5.777, 4.777, 18.46], [0.409, 4.889, 22.05], [2.158, 10.462, 23.863], [2.179, 3.485, 20.181], [5.655, 2.405, 23.808], [3.963, 5.835, 18.315], [3.977, 7.324, 19.778], [2.16, 5.212, 23.864], [3.908, 1.111, 23.438], [9.155, 2.405, 23.808], [3.908, 4.888, 22.049], [5.655, 7.654, 23.811], [9.158, 3.775, 22.337], [7.325, 3.34, 18.066], [7.408, 1.111, 23.436], [3.907, 10.137, 22.049], [7.461, 8.689, 18.118], [0.382, 0.754, 18.105], [5.657, 9.025, 22.338], [3.867, 1.994, 19.773], [7.403, 2.364, 21.852], [5.756, 6.236, 19.974], [9.142, 10.019, 18.573], [9.159, 5.213, 23.863], [9.087, 8.765, 20.214], [7.409, 4.89, 22.047], [5.646, 8.741, 20.16], [7.139, 1.951, 16.113], [4.318, 10.262, 14.763], [7.307, 5.855, 15.44], [3.915, 6.677, 16.099], [9.07, 4.728, 18.409], [1.988, 2.044, 16.337], [5.858, 7.624, 15.675], [7.375, 5.942, 18.064], [3.797, 3.21, 18.083], [0.347, 3.981, 15.437], [2.176, 6.162, 20.091], [9.525, 2.202, 16.09], [7.271, 9.067, 15.974], [9.315, 9.862, 16.353], [0.126, 7.699, 16.068], [6.773, 2.33, 12.136], [8.062, 3.553, 14.278], [7.462, 0.74, 18.21], [3.921, 8.528, 18.11]]}, "structure_after_r2SCAN": {"cell_angstrom": [10.5, 10.5, 29.0], "elements": "Si O O Si Si O O O O Si O O O Si O Si O Si O O O O Si O Si Si Si Si O O Si O O O Si Si Si Si O O O O Si O O O Si O O O O O O O O Si O O O O O O O O O Si O Si O Si O Si O O O Hf O O Hf O Hf Hf Hf O O Hf Hf O Hf O O O Hf O Hf O O O O O Hf Hf O O Hf O Hf O O O O O O Hf Hf O O Hf O O O O O Hf O Hf O O O Hf O Hf O O O Hf Hf O O Hf O O O O Pm Pm Pm Pm Mg O O O O Pm O O Mg O Pm O O O O", "tags": "0111101011101010110111000111001100110100100001010011111111011110001000012122112121212112222112111121222122111121111221221211222222122112121121211111111111111111111", "positions_angstrom": [[6.169, 8.598, 8.517], [9.942, 8.648, 10.112], [9.788, 3.181, 9.699], [9.587, 10.032, 10.933], [7.428, 3.651, 12.807], [3.147, 6.063, 6.758], [2.547, 4.813, 10.796], [7.966, 6.501, 6.015], [5.526, 8.177, 9.932], [7.637, 8.826, 13.193], [1.086, 1.307, 13.856], [3.481, 0.656, 8.178], [6.166, 4.678, 13.106], [1.668, 5.991, 7.448], [8.506, 7.9, 14.224], [1.436, 3.488, 6.149], [6.483, 7.884, 12.45], [5.338, 1.739, 11.717], [7.749, 8.847, 8.708], [2.287, 0.936, 19.637], [5.205, 1.214, 10.198], [2.015, 7.132, 11.644], [9.06, 3.06, 6.495], [9.16, 4.525, 7.139], [2.323, 1.757, 8.365], [9.831, 4.035, 11.073], [4.865, 4.985, 12.227], [1.589, 6.095, 10.478], [2.502, 4.258, 5.136], [5.231, 5.897, 5.358], [8.728, 7.794, 9.44], [8.377, 4.362, 11.687], [0.892, 1.212, 8.887], [1.892, 6.64, 8.928], [6.3, 7.233, 11.003], [0.887, 1.646, 12.339], [6.396, 6.218, 6.502], [2.595, 6.92, 13.194], [6.425, 4.864, 7.439], [9.197, 1.808, 7.528], [6.894, 9.982, 14.003], [5.918, 7.503, 7.358], [6.14, 3.351, 6.862], [2.119, 2.193, 6.813], [5.834, 2.175, 7.932], [3.045, 2.919, 9.224], [3.899, 4.96, 5.785], [3.451, 8.105, 13.843], [10.445, 3.09, 5.554], [4.702, 3.563, 6.113], [3.694, 5.606, 13.113], [2.237, 2.127, 11.548], [0.106, 5.438, 10.739], [10.508, 3.046, 12.194], [5.356, 5.904, 11.012], [2.976, 3.293, 10.771], [4.474, 3.408, 11.551], [9.02, 0.64, 9.875], [7.493, 2.953, 5.98], [6.079, 10.38, 16.289], [7.804, 6.937, 10.464], [8.506, 9.567, 12.01], [4.572, 0.876, 12.747], [9.209, 6.753, 8.346], [0.376, 6.528, 6.528], [5.028, 0.92, 8.596], [0.342, 0.306, 11.599], [9.854, 1.72, 9.01], [5.696, 10.062, 8.096], [9.309, 6.097, 6.898], [1.32, 4.409, 7.509], [3.59, 2.872, 16.212], [7.632, 10.101, 21.763], [1.439, 6.368, 17.468], [2.378, 2.366, 23.529], [5.882, 3.737, 22.053], [9.655, 5.58, 16.085], [0.63, 3.708, 17.902], [4.134, 6.321, 23.156], [2.898, 4.384, 15.981], [2.382, 3.736, 22.056], [5.867, 9.997, 18.262], [9.381, 8.988, 22.056], [5.845, 3.457, 19.858], [5.884, 5.176, 23.58], [7.674, 2.127, 19.482], [0.731, 7.276, 19.471], [7.63, 7.576, 21.572], [0.634, 6.322, 23.156], [0.629, 7.574, 21.572], [9.382, 7.617, 23.529], [5.895, 0.949, 19.694], [2.396, 9.908, 18.166], [5.883, 10.426, 23.579], [0.603, 0.688, 15.776], [2.047, 9.652, 16.059], [9.547, 6.244, 19.374], [9.322, 3.469, 19.864], [2.379, 7.616, 23.531], [0.529, 8.679, 18.041], [2.381, 8.986, 22.057], [7.633, 6.322, 23.155], [4.126, 7.574, 21.573], [1.468, 6.42, 14.235], [0.632, 1.073, 23.154], [0.632, 10.1, 21.766], [0.586, 2.194, 19.42], [5.668, 4.866, 16.162], [2.448, 8.703, 19.856], [4.782, 2.159, 15.412], [0.628, 2.324, 21.57], [4.097, 0.521, 17.992], [9.442, 0.964, 19.738], [2.401, 4.767, 18.289], [7.724, 7.27, 19.398], [9.382, 10.426, 23.579], [4.125, 2.324, 21.57], [5.973, 4.742, 18.198], [0.633, 4.852, 21.766], [2.382, 10.425, 23.58], [2.394, 3.442, 19.897], [5.879, 2.367, 23.525], [4.17, 5.809, 18.07], [4.195, 7.298, 19.506], [2.384, 5.174, 23.581], [4.132, 1.073, 23.154], [9.379, 2.367, 23.525], [4.132, 4.851, 21.766], [5.879, 7.617, 23.528], [9.382, 3.738, 22.054], [7.507, 3.296, 17.764], [7.632, 1.074, 23.152], [4.131, 10.1, 21.766], [7.684, 8.656, 17.869], [0.596, 0.717, 17.855], [5.881, 8.988, 22.055], [4.083, 1.952, 19.506], [7.627, 2.326, 21.569], [5.971, 6.199, 19.707], [9.373, 9.982, 18.325], [9.383, 5.176, 23.579], [9.311, 8.726, 19.942], [7.633, 4.853, 21.764], [5.86, 8.697, 19.885], [7.347, 1.898, 15.929], [4.512, 10.196, 14.675], [7.486, 5.842, 15.333], [4.129, 6.639, 15.916], [9.268, 4.715, 18.143], [2.206, 2.009, 16.132], [6.039, 7.601, 15.507], [7.573, 5.91, 17.791], [4.021, 3.186, 17.825], [0.577, 3.973, 15.489], [2.382, 6.115, 19.836], [9.732, 2.149, 15.829], [7.459, 9.022, 15.804], [9.546, 9.789, 16.101], [0.296, 7.647, 15.89], [6.794, 2.319, 12.104], [8.054, 3.536, 14.251], [7.711, 0.708, 17.966], [4.133, 8.479, 17.811]]}, "notes_on_the_results": {"known_limit": "Where our DFT code holds a lanthanide's 4f shell in the core, it uses pslibrary's PAW files with an added f projector. That projector was set by agreement with VASP, so a repeat in VASP isn't wholly independent. "}, "run_times": ["melt and quench of 2 cells with the learned potential PET-MAD, 64 runs (163 atoms): 2,687 to 6,973 s each on 4 vCPUs (AMD EPYC, Intel Xeon).", "r²SCAN relaxation in our DFT code, 128 runs (163 atoms): 160 to 1,145 s each on 16 vCPUs (AMD EPYC, Intel Xeon).", "HSE06 single point in our DFT code, 4 runs (163 atoms): 549 to 961 s each on 16 vCPUs (AMD EPYC, Intel Xeon)."]}